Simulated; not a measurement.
{"formula": "Na3Pa2NpTe6", "space_group": "C2/m", "property": "relaxed structure and formation energy", "method": {"name": "r²SCAN+rVV10", "program": "dft", "known_error": "On compounds of Pa to Cm in our tests, with or without rVV10, it missed over 50 measured formation enthalpies by 0.07 to 0.08 eV per atom and 147 volumes by 2.2% on average."}, "notes": ["A learned potential took the relaxation's first steps, and DFT finished it. No distortion of lower symmetry was looked for, except any that an order of spins or orbitals brings, so the crystal may be unstable against one.", "The values with spin–orbit coupling rest on a further run, with no atom moved and the spins started along c. All the others leave it out. With Pa to Cm we haven't tested the coupling's effect on the formation energy against measurement, and it can differ much between functionals and between programs.", "The hull is built from a list of measured and predicted phases of these elements, in the same method. Most of those were relaxed by a learned potential and then loosely by DFT, which in a few left the potential's cell as it was.", "In our tests the cohesive energies of Th to Cm missed by up to 1 eV per atom.", "The states at the Fermi level are averaged over about 0.1 eV.", "A label such as Na1 counts that element's sites, in the structure's order.", "The formation energy is relative to bcc Na, tetragonal Pa, α-Np and trigonal Te.", "Our list of phases has no other structure of this formula, so none was compared.", "Few compounds of Pa have been made, so a missing competing phase is likelier than usual.", "A partly filled 5f shell has several states in r²SCAN, and a calculation can end in one that is up to 0.1 eV per atom above the lowest, with another gap and another ranking of the magnetic orders. In our tests, r²SCAN's volumes for metals with moments on uranium, plutonium or americium ran from 6% too small to 15% too large.", "The moments on protactinium and neptunium are the spins alone, without the orbital moment, which opposes the spin and is usually as large or larger. The real moments on protactinium and neptunium, and their order, may be quite different, and in many such metals they vanish.", "Protactinium and neptunium have no stable isotopes, so this crystal is radioactive.", "DFT can miss strong correlation in the 5f bands of protactinium and neptunium, so the real states at the Fermi level may be quite different.", "r²SCAN+rVV10 can give a metal moments that are too large, or that the real one lacks, and can choose the wrong order."], "values": {"formation_energy_eV_per_atom": -1.153, "energy_above_hull_meV_per_atom": 13, "cohesive_energy_eV_per_atom": 4.24, "band_gap_eV": 0.0, "states_at_fermi_level_per_eV_per_atom": 0.34, "unenhanced_sommerfeld_coefficient_mJ_per_K2_per_mol_of_atoms": 0.81, "density_g_per_cm3": 6.69, "volume_Å3_per_atom": 31.7, "magnetic_order": "antiferromagnetic", "kind_of_order_is_decided_in_this_method": true, "net_moment_μB_per_formula_unit": 0.0, "formation_energy_with_spin_orbit_eV_per_atom": -1.132, "band_gap_with_spin_orbit_eV": 0.0, "states_at_fermi_level_with_spin_orbit_per_eV_per_atom": 0.37, "dimensions_of_bonding": 3, "is_polar": false, "nearest_neighbours_Å": {"Pa–Te": 3.11, "Np–Te": 3.15, "Na–Te": 3.17}, "neighbours": {"Na1": "6 Te (2 at 3.17 and 4 at 3.18 Å) [NaTe₆ octahedron, angles 86 to 94°]", "Na2": "6 Te at 3.19 to 3.23 Å [NaTe₆ octahedron, angles 86 to 94°]", "Pa": "6 Te (1 at 3.11, 4 at 3.14 and 1 at 3.15 Å) [PaTe₆ octahedron, angles 88 to 94°]", "Np": "6 Te (4 at 3.15 and 2 at 3.16 Å) [NpTe₆ octahedron]", "Te1": "2 Pa at 3.14 Å, 1 Np at 3.16 Å and 3 Na (2 at 3.20 and 1 at 3.22 Å)", "Te2": "3 Pa (1 at 3.11 and 2 at 3.14 Å) and 3 Na (1 at 3.17 and 2 at 3.19 Å)", "Te3": "1 Pa at 3.15 Å, 2 Np at 3.15 Å and 3 Na (2 at 3.18 and 1 at 3.23 Å)"}, "lowest_mixture_of_other_formulas": [{"formula": "Na2PaTe3", "space_group": "C2/m", "share_of_atoms": 0.5, "formation_energy_eV_per_atom": -1.164, "structure_is_from": "Alexandria"}, {"formula": "NaNpTe2", "space_group": "R-3m", "share_of_atoms": 0.333, "formation_energy_eV_per_atom": -1.338, "structure_is_from": "Alexandria"}, {"formula": "Pa7Te12", "space_group": "P-6", "share_of_atoms": 0.123, "formation_energy_eV_per_atom": -1.039, "structure_is_by_analogy": true}, {"formula": "Pa7Te", "space_group": "Fm-3m", "share_of_atoms": 0.043, "formation_energy_eV_per_atom": -0.245, "structure_is_from": "Alexandria"}], "energy_above_that_mixture_meV_per_atom": 13}, "structure": {"cell": {"a": 19.768, "b": 4.345, "c": 9.213, "beta": 105.96}, "sites": [["Na", "2a", 0, 0, 0], ["Na", "4i", 0.335, 0, 0.6637], ["Pa", "4i", 0.3299, 0, 0.16], ["Np", "2c", 0, 0, 0.5], ["Te", "4i", 0.1661, 0, 0.5917], ["Te", "4i", 0.1666, 0, 0.0835], ["Te", "4i", 0.4954, 0, 0.2496]], "relaxed_in": "r²SCAN+rVV10", "before_relaxation": {"source": "a calculated one from the Alexandria database", "space_group": "C2/m", "cell": {"a": 19.988, "b": 4.362, "c": 9.269, "beta": 107.88}, "sites": [["Na", "2a", 0, 0, 0], ["Na", "4i", 0.3353, 0, 0.6639], ["Pa", "4i", 0.3324, 0, 0.1636], ["Np", "2c", 0, 0, 0.5], ["Te", "4i", 0.1657, 0, 0.594], ["Te", "4i", 0.1687, 0, 0.0795], ["Te", "4i", 0.4954, 0, 0.2537]]}}, "notes_on_the_results": {"notes": ["Through its 6 Te, Na1 shares edges with 6 Na, 4 Pa and 2 Np, and corners with 2 Pa and 4 Np. Through its 6 Te, Na2 shares edges with 6 Na, 4 Pa and 2 Np, and corners with 5 Pa and 1 Np. Through its 6 Te, Pa shares edges with 6 Na, 4 Pa and 2 Np, and corners with 6 Na. Through its 6 Te, Np shares edges with 6 Na, 4 Pa and 2 Np, and corners with 6 Na."]}, "run_times": {"relaxation_and_ground_state": ["The learned potential PET-OMat, first guess at the structure, which DFT may not use (12 atoms): 12 s on 4 vCPUs (AMD EPYC).", "r²SCAN+rVV10 single point (12 atoms, 24 k-points, spin-polarised): 14 min on 4 vCPUs (Intel Xeon).", "r²SCAN+rVV10 single point, 16 runs (spin-polarised): from 58 s (12 atoms, 108 k-points, light settings) to 25 min (12 atoms, 288 k-points) on 16 vCPUs, summing to 70 min.", "r²SCAN+rVV10 single point (24 atoms, 144 k-points, spin-polarised): 27 min on 32 vCPUs (Intel Xeon).", "r²SCAN+rVV10 relaxation (12 atoms, 108 k-points, spin-polarised, 7 steps): 10 min on 16 vCPUs (Intel Xeon).", "r²SCAN+rVV10 single point, with its SCF unconverged (24 atoms, 144 k-points, spin-polarised): 15 min on 16 vCPUs (Intel Xeon).", "r²SCAN+rVV10 single point with band energies, with its SCF unconverged (24 atoms, 144 k-points, bands at 114 k-points, spin-polarised): 10 min on 16 vCPUs (Intel Xeon).", "r²SCAN+rVV10 single point with band energies (24 atoms, 144 k-points, bands at 114 k-points, spin-polarised): 6.2 min on 16 vCPUs (AMD EPYC).", "r²SCAN+rVV10 single point with density of states (24 atoms, 40 k-points, 320-point k-mesh for the density of states, spin-polarised): 18 min on 16 vCPUs (Intel Xeon).", "r²SCAN+rVV10+SOC single point with density of states (24 atoms, 40 k-points, 320-point k-mesh for the density of states): 81 min on 16 vCPUs (Intel Xeon).", "Together these used 72 vCPU-hours."]}}